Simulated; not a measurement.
{"formula": "Fe4Ni7Pt", "space_group": "P-1", "property": "plasma frequency and Fermi velocity", "method": {"name": "r²SCAN", "program": "The DFT code and BoltzTraP2 26.3.1", "known_error": "In our tests on 28 metals, its plasma frequencies missed the measured ones by 13% in the median and were mostly too high, most of all in the magnets Fe and FeSn, at 1.7 and 2.6 times the measured."}, "notes": ["BoltzTraP2 interpolated the bands from 6121 irreducible k-points. The sums over the Fermi surface are at 300 K, without spin–orbit coupling. The plasma frequency is Drude's, unscreened. All electrons are taken to have one mean free path λ, which isn't calculated. Correlations that make electrons heavier are left out.", "These are the figures of the magnetic order that is given, and can change much with that order.", "The remaining notes are on the crystal's structure and ground state.", "r²SCAN puts the magnetic metals Cr, Fe and Co too low in energy beside many of their compounds, so one that has been made can seem unstable, most of all where that element is among its competing phases.", "r²SCAN can give a metal moments that are too large, or that the real one lacks, and can choose the wrong order."], "values": {"plasma_frequency_eV": 5.28, "rms_fermi_velocity_1e5_m_per_s": 4.05, "resistivity_times_mean_free_path_1e-16_ohm_m2": 11.1, "lowest_plasma_frequency_eV": 5.09, "highest_plasma_frequency_eV": 5.42, "resistivity_times_mean_free_path_along_best_axis_1e-16_ohm_m2": 10.1, "resistivity_times_mean_free_path_along_worst_axis_1e-16_ohm_m2": 13.2, "spin_polarisation_of_current_percent": 82}, "structure": {"cell": {"a": 4.414, "b": 5.048, "c": 6.635, "alpha": 100.66, "beta": 108.09, "gamma": 90.43}, "sites": [["Fe", "2i", 0.18, 0.9252, 0.6703], ["Fe", "2i", 0.3271, 0.334, 0.337], ["Ni", "1a", 0, 0, 0], ["Ni", "2i", 0.1688, 0.4156, 0.6581], ["Ni", "2i", 0.3302, 0.8383, 0.339], ["Ni", "2i", 0.5, 0.7543, 0.9963], ["Pt", "1c", 0, 0.5, 0]], "relaxed_in": "r²SCAN", "starting_structure": "a calculated one from the Alexandria database"}, "ground_state": {"method": "r²SCAN", "program": "dft", "energy_above_hull_meV_per_atom": 75, "magnetic_order": "ferromagnetic"}, "notes_on_the_results": {"notes": ["The plasma frequency is 5.42 eV at 21° from [110], 5.32 at 25° from a and 5.09 at 19° from the normal to the ab plane, with a root mean square of 5.28.", "The resistivity times λ is 10.1 × 10⁻¹⁶ Ω m² at 5° from [110], 10.5 at 8° from [1−10] and 13.2 at 8° from the normal to the ab plane, with a harmonic mean of 11.1.", "The mean plasma frequency is 5.03 eV for the majority spin and 1.59 eV for the minority spin, which add in squares. In these sums the two spins have 0.14 and 0.61 states per eV and atom, with root-mean-square velocities of 8.91 and 1.35 × 10⁵ m/s. With one relaxation time, the current's spin polarisation is 82%, in favour of the majority spin."]}, "run_times": {"this_property": ["r²SCAN single point with band energies, 34 runs (12 atoms, 700 k-points, spin-polarised): from 39 s (bands at 273 k-points) to 3.1 min (bands at 306 k-points) on 16 vCPUs, summing to 48 min.", "BoltzTraP2, band interpolation and Boltzmann transport, 3 runs (12 atoms, 18 bands): from 26 s (272 irreducible k-points) to 47 s (2,211 irreducible k-points) on 4 vCPUs (Intel Xeon), summing to 1.9 min.", "BoltzTraP2, band interpolation and Boltzmann transport (12 atoms, 18 bands, 6,121 irreducible k-points): 1.9 min on 32 vCPUs (AMD EPYC).", "Together these used 14 vCPU-hours."]}}